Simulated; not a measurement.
{"formula": "YSiF7", "space_group": "P2_1/c", "property": "refractive index and optical absorption", "method": {"name": "r²SCAN by independent particles, moved to HSE06's gap, without excitons, local fields, phonons or spin–orbit coupling", "program": "dft", "known_error": "In our tests on 54 crystals with direct gaps over 1.2 eV, it missed the refractive index measured below the gap by 3% on average, while Abbe numbers were about a quarter too high, and absorption near the edge was often only half the measured."}, "notes": ["The onsets rest on HSE06's gap, which is too narrow in such halides, and leave out excitons, which lower a real edge and so take back part of that error. In our tests on five, that gap lay from 1.5 eV under the measured edge of absorption to 0.3 above it.", "The remaining notes are on the crystal's structure and ground state.", "The gap of a halide in r²SCAN is typically 25 to 35% too narrow, by our tests."], "values": {"refractive_index_at_long_wavelengths": 1.43, "electronic_permittivity": 2.06, "refractive_index_at_589_nm": 1.44, "refractive_index_at_589_nm_by_polarisation": {"perpendicular to the ab plane": 1.43, "along b": 1.44, "along a": 1.45}, "birefringence_at_long_wavelengths": 0.016, "birefringence_at_589_nm": 0.017, "abbe_number": 120, "onset_of_direct_absorption_at_1_per_μm_eV": 10.28, "onset_above_band_gap_eV": 0.06, "onset_of_direct_absorption_at_10_per_μm_eV": 10.57, "direct_absorption_at_589_nm_per_μm": 0, "efficiency_of_an_ideal_solar_cell_0.5_μm_thick_by_direct_absorption_percent": 0.0}, "structure": {"cell": {"a": 8.498, "b": 5.166, "c": 11.353, "beta": 118.56}, "sites": [["Y", "4e", 0.1901, 0.2384, 0.2622], ["Si", "4e", 0.2772, 0.7417, 0.0427], ["F", "4e", 0.0371, 0.622, 0.7207], ["F", "4e", 0.0516, 0.7357, 0.9549], ["F", "4e", 0.266, 0.5542, 0.1619], ["F", "4e", 0.2721, 0.0083, 0.1268], ["F", "4e", 0.2862, 0.0305, 0.4622], ["F", "4e", 0.2919, 0.5715, 0.4265], ["F", "4e", 0.4973, 0.2345, 0.3662]], "relaxed_in": "r²SCAN", "starting_structure": "a guess, made by putting other elements into another crystal's structure, and relaxing or resizing it with learned potentials"}, "ground_state": {"method": "r²SCAN", "program": "dft", "energy_above_hull_meV_per_atom": 0, "magnetic_order": "none"}, "notes_on_the_results": {"notes": ["Every transition is moved up by 1.56 eV, which makes the least direct gap 10.22 eV, as in HSE06. That is also its band gap.", "The transition across r²SCAN's least direct gap, at Γ, is weak: its Kane energy 2|p|²/m is 0.01 eV, as a mean over polarisations. That is summed over the 2 transitions within about 0.03 eV of the lowest. The first transition at that point whose mean Kane energy is 1 eV or more lies 0.58 eV higher.", "The polarisations' onsets lie close together: their spread, from where one reaches 1 per μm to where all do, is 0.07 eV.", "Up to 17 eV, the mean ε₂, smoothed by 0.1 eV, has peaks of 2.0 at 13.0 eV, 2.0 at 14.5 eV and 1.5 at 15.6 eV.", "The remaining notes are on the crystal's structure and ground state.", "An estimate puts this formula's other structure higher. It rests on a stored DFT result in the DFT code's r²SCAN+rVV10, shifted by a fit to the scale of the DFT code's r²SCAN. Only the shift depends on a structure that a learned potential relaxed."]}, "run_times": {"this_property": ["HSE06 single point with band energies (36 atoms, 12 k-points, bands at 6 k-points): 16 s on 16 vCPUs (AMD EPYC).", "r²SCAN single point with independent-particle optics (36 atoms, 36 k-points, 18-point k-mesh for the optics, 273 bands, k·p interpolation between the k-points): 53 s on 16 vCPUs (AMD EPYC).", "r²SCAN single point with independent-particle optics (36 atoms, 36 k-points, 1 k-point for the optics, 106 empty bands): 9 s on 16 vCPUs (AMD EPYC).", "Together these used 21 vCPU-minutes."]}}